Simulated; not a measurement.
{"film": "borophosphosilicate glass with three B and two P to 14 Si", "guest": "Al", "charge": "+1", "method": "Plane-wave PAW DFT in our DFT code, at Γ, in fixed periodic cells with one added atom of the guest. Many starts were proposed by a learned potential, and r²SCAN found every structure here, with a cutoff of 330 eV, coarse grids and a held total spin. Energies are single points at those structures, with a free spin and the program's search for lower electronic states, in r²SCAN, r²SCAN+rVV10 and PBEsol at 570 eV, and in HSE06 and DD-PBE0 at 510 eV. (The cutoffs are smooth, and the program's warnings quote their upper ends, 10% higher.) Another method may prefer another site, spin or path than r²SCAN's. DD-PBE0 is PBE0 with 1/ε∞ of exact exchange, here 0.46. A full shell with a wide gap was tested for a magnetic state only in r²SCAN. There is no spin–orbit coupling, and no thermal or zero-point term. A cell's highest filled and lowest empty Kohn–Sham levels are given where they lie at the guest, shifted for its images, which can put them outside the gap.", "cells": "The film is modelled by 5 periodic cells, with no surface, which were chosen from 12 for a low energy and a wide gap. Each was built from chosen groups, with no dangling bond, by Wooten, Winer and Weaire's bond switching on our own rough springs, at a chosen 2.18 g/cm³, so its chemistry is assumed, and a deposited film has more defects. The learned potential PET-MAD-S 1.6 then relaxed each, with or without a brief anneal, and kept whichever of 40 or more local disturbances lowered it, and r²SCAN+rVV10 relaxed it to zero stress. This record uses 2 of them.", "check_against_measurements": "This film and charge haven't been checked. In the method's main check, which it missed, singly charged ions' barriers in SiO₂ and As₂Se₃ were about a quarter too low. Six looser comparisons were from 56% too low to 31% too high, and four disputed or doubtful measurements were missed by factors of 2 to 9.", "known_errors": "Cells' barriers scatter by a median 21% of their mean. A missed chain leaves a barrier too high, and a missed site too low. Searched twice as hard from another seed, 11 barriers under 2.8 eV moved by a mean of 7% (37% at worst). Higher ones are usually too high: 11 moved by a mean of 12% (39% at worst), mostly downwards. The RPA, at r²SCAN's structures, differed from 113 full shells' barriers by a mean of 4%, and VASP's r²SCAN from 14 barriers by 1%. In cells four times as large, 9 barriers at charge +1 moved by a mean of 1.4%, and 3 other saddles weren't found again. Real films have rarer and deeper traps, and other defects, than a few small cells do.", "film_alone": {"atoms_in_a_cell": {"Si": 28, "B": 6, "P": 4, "O": 75}, "density_g_per_cm3": 2.26, "r²SCAN_permittivity_at_Γ_as_a_median_of_three_cells": {"static": 3.95, "optical": 2.19}, "gap_at_Γ_eV": {"r²SCAN": 5.89, "r²SCAN+rVV10": 5.76, "PBEsol": 5.25, "HSE06": 7.01, "DD-PBE0": 9.91}}, "definitions": "A cell's barrier is the highest top on the lowest chain of hops found that takes the guest from its lowest site to a site at least 10 Å away, and counts from the lowest site. The search, in r²SCAN, pulled the guest from the low sites in many directions, ran elastic bands between some of them, converged the saddles that mattered, and relaxed to both sides of each. The other methods were run only at the first site and r²SCAN's one or two highest tops, so they can miss their own highest. It's that atom's own barrier, with no field and no other defect. The charge is the whole cell's, and the barrier has no correction for its images. The film's strain energy is that of its atoms as they stand, with the guest taken away, over the untouched film. Its lasting change compares the last site with the first, each emptied and relaxed. Two of the film's atoms count as bonded up to 0.33 Å over their covalent radii's sum, unless both are Si, Ge, B or P and they share two or more N, O or C neighbours. A bond is listed as broken or made only if their distance also changes by over 0.5 Å, and a metal's contacts with metals, Si or Ge aren't listed.", "this_charge's_mean_energy_over_the_stablest_at_mid-gap_eV": {"r²SCAN": 0.0, "HSE06": 0.0}, "mean_barrier_eV": {"r²SCAN": 4.89, "r²SCAN+rVV10": 4.82, "PBEsol": 4.32, "HSE06": 4.92, "DD-PBE0": 5.34}, "methods_spread_percent_of_r²SCAN's": 21, "methods_agree_on_the_cells'_order": true, "rates": {"about": "log₁₀ of the rate a second of such a move, from each method's mean barrier, with an assumed prefactor of 10¹³ a second, no field, and the film and the charge unchanged. An error of 0.2 eV is 1.5 powers of ten at 400 °C.", "100 °C": {"r²SCAN": -53.0, "r²SCAN+rVV10": -52.1, "PBEsol": -45.3, "HSE06": -53.4, "DD-PBE0": -59.1, "r²SCAN's_slowest_and_fastest_cells": [-57.3, -48.7]}, "400 °C": {"r²SCAN": -23.6, "r²SCAN+rVV10": -23.1, "PBEsol": -19.3, "HSE06": -23.8, "DD-PBE0": -27.0, "r²SCAN's_slowest_and_fastest_cells": [-26.0, -21.2]}}, "by_cell": {"cell 1": {"search": "3 paths that a learned potential proposed, 266 pulls (76 of them drawing together atoms of the film that had lost a bond) and 7 bands met 180 sites and 22 converged saddles, in 18,990 force calls, of which the last 7,246 gained little or nothing.", "barrier_eV": {"r²SCAN": 4.57, "r²SCAN+rVV10": 4.51, "PBEsol": 4.01, "HSE06": 4.62, "DD-PBE0": 5.11}, "r²SCAN": {"lowest_site": {"film's_bonds_changed": {"broken": {"B–O": 1, "P–O": 2}, "made": {"B–O": 1, "P–O": 1}}, "neighbours_Å": "O 1.69, O 1.71, O 1.75, O 2.00", "guest's_Bader_charge_e": 2.6, "cell's_moment_μB": 0, "highest_filled_level": {"over_the_film's_valence_edge_eV": 0.48, "share_on_the_guest": 0.01}, "film's_strain_energy_eV": 9.59, "atoms_within_3.6_Å_of_the_guest_xyz": "O 1.14 1.24 -0.09; O -0.29 -0.71 1.53; O -1.60 0.31 -0.63; O 0.94 -1.04 -1.42; P -2.71 0.90 0.32; B 0.83 -2.43 -1.29; O 0.63 -2.90 -0.04; O -1.81 2.23 0.88; Si 1.88 2.56 0.36; Si -0.07 -0.88 3.09; Si 1.90 -0.20 -2.60; O 0.97 1.01 -3.00"}, "highest_top": {"distance_from_the_lowest_site_Å": 5.9, "film's_bonds_changed_since_then": {"broken": {"P–O": 1}, "made": {"B–O": 1, "P–O": 2}}, "neighbours_Å": "O 2.07", "guest's_Bader_charge_e": 1.01, "cell's_moment_μB": 0, "highest_filled_level": {"over_the_film's_valence_edge_eV": -0.03, "share_on_the_guest": 0.66}, "lowest_empty_level": {"over_the_film's_valence_edge_eV": 3.82, "share_on_the_guest": 0.67}, "film's_strain_energy_eV": 0.85, "atoms_within_3.6_Å_of_the_guest_xyz": "O 0.04 0.32 -2.04; O -0.33 -1.67 2.13; O -0.42 2.65 -1.08; O -0.16 -2.89 -0.02; Si 0.61 1.92 -2.08; O 0.99 0.33 2.97; O -1.15 -1.94 -2.22; Si -0.95 -0.58 -3.06; B -1.69 2.75 -0.57; O 2.11 2.01 -1.56; P -0.71 -3.06 1.47; Si 0.87 -1.26 3.18; O -2.74 2.00 -1.02"}, "hops": [{"top_eV": 4.49, "neighbours_at_the_top_Å": "O 1.77, O 1.94", "next_site_eV": 2.6, "neighbours_there_Å": "O 1.82", "guest_moves_Å": 2.8, "film's_largest_move_Å": 1.9, "lesser_sites_passed": 1}, {"top_eV": 4.57, "neighbours_at_the_top_Å": "O 2.07", "next_site_eV": 3.75, "neighbours_there_Å": "O 1.94, O 2.13, O 2.25", "guest_moves_Å": 8.2, "film's_largest_move_Å": 1.1, "lesser_sites_passed": 2}], "film's_bonds_changed_at_the_end": {"broken": {"P–O": 1}, "made": {"B–O": 1, "P–O": 2}}, "lasting_change_in_the_film_eV": -3.59}}, "cell 2": {"search": "6 paths that a learned potential proposed, 180 pulls (43 of them drawing together atoms of the film that had lost a bond) and 4 bands met 114 sites and 23 converged saddles, in 11,974 force calls, of which the last 7,184 gained little or nothing.", "barrier_eV": {"r²SCAN": 5.2, "r²SCAN+rVV10": 5.14, "PBEsol": 4.64, "HSE06": 5.22, "DD-PBE0": 5.58}, "r²SCAN": {"lowest_site": {"film's_bonds_changed": {"broken": {"Si–O": 2, "P–O": 1}, "made": {"Si–O": 2}}, "neighbours_Å": "O 1.71, O 1.72, O 1.73, O 1.79", "guest's_Bader_charge_e": 2.6, "cell's_moment_μB": 0, "film's_strain_energy_eV": 10.12, "atoms_within_3.6_Å_of_the_guest_xyz": "O 0.06 -1.67 -0.37; O -1.57 0.67 -0.27; O 0.56 0.01 1.63; O 1.13 0.84 -1.10; Si -0.06 -0.90 2.76; Si -2.65 -0.02 -1.22; P 1.34 2.22 -1.64; O -1.88 -0.53 -2.55; Si -0.07 -3.18 -0.72; O -1.66 -0.87 2.74; O 0.85 3.31 -0.66"}, "highest_top": {"distance_from_the_lowest_site_Å": 9.5, "film's_bonds_changed_since_then": {"broken": {"Si–O": 2}, "made": {"Si–O": 2, "P–O": 1}}, "neighbours_Å": "O 1.81, O 2.02, O 2.04, Si 2.46", "guest's_Bader_charge_e": 1.77, "cell's_moment_μB": 0.0, "guest's_Hirshfeld_moment_μB": 0.2, "highest_filled_level": {"over_the_film's_valence_edge_eV": 1.44, "share_on_the_guest": 0.32}, "lowest_empty_level": {"over_the_film's_valence_edge_eV": 3.7, "share_on_the_guest": 0.38}, "film's_strain_energy_eV": 3.1, "atoms_within_3.6_Å_of_the_guest_xyz": "O -1.29 -1.03 -0.75; O -1.19 0.51 1.55; O 1.39 -0.39 1.43; Si 2.07 -1.31 -0.08; Si 1.96 1.10 1.84; B -0.63 1.52 2.41; O 0.59 1.96 2.10; P -2.17 -2.11 -0.21; O 2.07 -1.69 -1.71; O 2.64 1.86 0.61; Si -2.70 -0.15 1.91; O -2.74 -1.62 1.16; O 1.85 -2.79 0.58; O 1.53 0.52 -3.06"}, "hops": [{"top_eV": 3.8, "neighbours_at_the_top_Å": "O 1.71, O 1.72, O 1.74, O 1.82", "next_site_eV": 1.71, "neighbours_there_Å": "O 1.70, O 1.72, O 1.77, O 1.81", "guest_moves_Å": 0.2, "film's_largest_move_Å": 1.8, "lesser_sites_passed": 1}, {"top_eV": 2.93, "neighbours_at_the_top_Å": "O 1.72, O 1.75, O 1.75, O 1.81", "next_site_eV": 1.88, "neighbours_there_Å": "O 1.74, O 1.76, O 1.89, O 1.89, Si 2.50", "guest_moves_Å": 0.1, "film's_largest_move_Å": 1.8}, {"top_eV": 4.78, "neighbours_at_the_top_Å": "O 1.79, O 1.91, O 2.19, Si 2.28, O 2.44", "next_site_eV": 2.34, "neighbours_there_Å": "O 1.69, O 1.75, O 1.81, Si 2.39", "guest_moves_Å": 2.3, "film's_largest_move_Å": 2.6, "lesser_sites_passed": 6}, {"top_eV": 5.02, "neighbours_at_the_top_Å": "O 1.90, O 1.96, O 1.98", "next_site_eV": 2.97, "neighbours_there_Å": "O 1.96, O 1.97", "guest_moves_Å": 3.3, "film's_largest_move_Å": 1.6, "lesser_sites_passed": 1}, {"top_eV": 3.99, "top_is": "the highest point of a pull or a band, as no saddle converged", "neighbours_at_the_top_Å": "none (the nearest is O at 2.56)", "next_site_eV": 3.38, "neighbours_there_Å": "O 1.86", "guest_moves_Å": 4.1, "film's_largest_move_Å": 1.8, "lesser_sites_passed": 2}, {"top_eV": 5.2, "neighbours_at_the_top_Å": "O 1.81, O 2.02, O 2.04, Si 2.46", "next_site_eV": 4.27, "neighbours_there_Å": "O 1.73, O 1.83, O 2.08, Si 2.37", "guest_moves_Å": 2.2, "film's_largest_move_Å": 1.0}], "film's_bonds_changed_at_the_end": {"broken": {"Si–O": 3}, "made": {"Si–O": 2, "P–O": 1}}, "lasting_change_in_the_film_eV": -4.76}}}, "run_times": ["further relaxations at one charge, in r²SCAN at the searches' cutoff, in our DFT code, 2 runs (114 atoms): 2,244 to 2,264 s each on 8 vCPUs (AMD EPYC, Intel Xeon).", "a stretch of the search for hops, in r²SCAN at the searches' cutoff, in our DFT code, 11 runs (114 atoms): 4 to 7,804 s each on 8 vCPUs (AMD EPYC).", "searches for saddles and their ends with a learned potential, and not DFT, 4 runs (114 atoms): 545 to 770 s each on one shared H100.", "saddles from proposed paths, in r²SCAN at the searches' cutoff, in our DFT code, 2 runs (114 atoms): 3,271 to 5,535 s each on 8 vCPUs (AMD EPYC).", "single points in r²SCAN, with the search for lower states, in our DFT code, 7 runs (113 to 114 atoms): 137 to 548 s each on 8 vCPUs (AMD EPYC).", "single points in r²SCAN, then r²SCAN+rVV10, then PBEsol, with the search for lower states, in our DFT code, 6 runs (114 atoms): 61 to 483 s each on 8 vCPUs (AMD EPYC).", "single points in HSE06, then DD-PBE0, with the search for lower states, in our DFT code, 6 runs (114 atoms): 14 to 41 s each on one H200.", "relaxations of the film with the guest taken out, in r²SCAN at the searches' cutoff, in our DFT code, 2 runs (113 atoms): 420 to 702 s each on 4 vCPUs (AMD EPYC)."]}